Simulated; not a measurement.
{"formula": "Ag2W2O7", "space_group": "P-1", "property": "point defect", "of": {"defect": "Cl on O's site", "site": ["O", "2i", 0.1654, 0.5052, 0.6983]}, "method": {"name": "r²SCAN supercell at one k-point, searched from several starting structures in PBEsol, relaxed in VASP, given its energies by single points in our DFT code, corrected for its size, and set against HSE06's band edges", "program": "VASP 6.6.1 for the supercells' structures, with our DFT code for their energies, our DFT code for the band edges and the permittivity, and pydefect 0.10.1 for the correction", "known_error": "Twenty donors' levels were 0.15 eV from measured ones on average, but the seven deeper than 0.1 eV were 0.4 off and the worst 1.4; formation energies were 0.5 eV off for Schottky and Frenkel pairs, nearly all in halides, and a like calculation of neutral oxygen vacancies was 0.8 eV off. All those tests but the oxygen vacancies' had VASP's energies for the supercells, and not our DFT code's. The cells weren't relaxed again in our DFT code, which would usually change the energies only slightly. A capture's relaxation and emission peak are more sensitive to that."}, "notes": ["Only the nearest neighbours are listed, so longer bonds may be left out. In such a compound of W, HSE06's gap may be too wide as well as too narrow, and the levels' depths err with it. The edges' error also passes into the formation energies of charged states, and of those with a shallow or localised carrier.", "The remaining notes are on the crystal's structure and ground state.", "r²SCAN puts Cu's and Ag's filled d levels too high, so such a compound's gap is typically 0.8 to 1.5 eV too narrow, and can close."], "caution": "Some of these results are doubtful; see the notes after them.", "structure": {"cell": {"a": 6.014, "b": 7.084, "c": 7.605, "alpha": 72.55, "beta": 85.53, "gamma": 76.52}, "sites": [["Ag", "2i", 0.2212, 0.2132, 0.2452], ["Ag", "2i", 0.2237, 0.835, 0.539], ["W", "2i", 0.2321, 0.2465, 0.7239], ["W", "2i", 0.2254, 0.7906, 0.046], ["O", "2i", 0.0733, 0.7865, 0.2954], ["O", "2i", 0.1075, 0.1426, 1.0018], ["O", "2i", 0.1654, 0.5052, 0.6983], ["O", "2i", 0.2771, 0.5361, 0.0686], ["O", "2i", 0.2987, 0.9016, 0.8046], ["O", "2i", 0.3424, 0.2271, 0.5051], ["O", "2i", 0.482, 0.816, 0.1536]], "relaxed_in": "r²SCAN", "starting_structure": "a measured one from the Crystallography Open Database"}, "values": {"host_band_gap_eV": 2.86, "stable_charges": [1, 0, -1], "transition_levels": [{"charges": "+1/0", "above_valence_band_eV": 2.15, "below_conduction_band_eV": 0.71, "kind": "electron localised at the defect"}, {"charges": "0/-1", "above_valence_band_eV": null, "below_conduction_band_eV": null}], "formation_energy_with_fermi_level_at_valence_band_top_eV": {"+1": 0.32, "0": 2.46, "-1": 5.3}, "formation_energy_with_fermi_level_in_mid_gap_eV": 1.74, "growth_for_these_energies": {"chemical_potentials_from_elements_at_0_K_eV": {"Cl": -1.28, "O": -0.7}, "in_equilibrium_with": ["elemental Ag", "solid WO₃ from the Materials Project", "solid AgCl from the Materials Project"]}, "unpaired_electrons": {"+1": 0, "0": 1, "-1": 0}, "capture_of_a_carrier": {"charge_before": 0, "captures": "hole", "zero_phonon_line_eV": 2.15, "relaxation_energy_eV": 0.54, "mean_phonon_energy_meV": 80, "huang_rhys_factor": 6.8, "classical_barrier_to_nonradiative_capture_eV": 1.18, "emission_peak_if_radiative_eV": 1.6, "emission_width_at_300_K_eV": 0.51}}, "ground_state": {"method": "r²SCAN", "program": "our DFT code", "energy_above_hull_meV_per_atom": 0, "magnetic_order": "none"}, "notes_on_the_results": {"notes": ["Charges from +1 to −1 were calculated, in a supercell of 88 atoms whose images lie 10.1 Å apart. There, at one mean-value k-point, away from Γ, VASP relaxed twelve defect structures with PBEsol, and then, with r²SCAN, the best at each charge that the defect held. A relaxation stops, often at its first step in the second functional, once it is predicted to gain under 4 meV more in the first or 8 meV in the second, and that gain is counted. One that runs out of steps may have up to 50 meV left. The size correction (after Kumagai and Oba) uses a static permittivity of 10 to 21 by axis. Of three sites it is on the one that is lowest at a charge of +1, by 0.45 and 0.80 eV in PBEsol. Its other charges were started only there, and on another site its levels may differ. Of the seven sites that O has, only three were calculated.", "Aligned by the mean electrostatic potential, HSE06's valence-band top lies 0.75 eV below r²SCAN's, and its conduction-band bottom 0.37 eV above r²SCAN's, whose gap is 1.74 eV with the supercell's settings. These values leave out spin–orbit coupling, which narrows the ground state's gap by 0.03 eV. Unless it is said below, a deep level stays put while those edges move, so its depth changes by that edge's shift.", "The formation energies and levels are from single points in our DFT code with r²SCAN, at the same k-point, on the structures that VASP relaxed: the perfect cell's and the defect's at charges of +1, 0 and −1, and also as the trapped electron distorts it. The elements' energies are our DFT code's too, as the chemical potentials are. The structures, the spins, the orbitals that decide which states count and the relaxation that follows a capture are VASP's. So are r²SCAN's own gap and band edges above, and the energy by which the perfect crystal traps a carrier, which therefore compares only roughly with the energies here.", "At the level (+1/0) the electron is localised on a single W (one with 1 Cl and 5 O neighbours). Its energy is taken from the orbital that it fills, in the distorted cell with that orbital empty, since r²SCAN would spread it out, and moves with the conduction-band bottom from r²SCAN to HSE06. The level (0/−1) isn't settled, since if the localised electron comes out too deep, it comes out too near the conduction band. The crossing (+1/−1) doesn't depend on that, and lies 2.49 eV above the valence-band top.", "At a charge of +1, it has 1 W at 2.33 Å and 2 Ag at 2.59 to 2.82 Å, where O had 1 W at 1.74 Å and 2 Ag at 2.38 to 2.79 Å. At a charge of −1, it has 1 W at 2.41 Å, 2 Ag at 2.56 to 2.82 Å and 2 O at 2.86 to 2.93 Å, where O had 1 W at 1.74 Å, 2 Ag at 2.38 to 2.79 Å and 2 O at 2.75 Å. At a charge of 0 the defect has the localised electron. 59% of its orbital is on one W, with 8% on another W and 7% on one O nearby. The first W's 5 bonds to O, of 1.75 to 2.16 Å, lengthen by between 0.00 and 0.07 Å, and its bond to Cl, of 2.33 Å, lengthens by 0.02 Å.", "By these energies the crystal can't form from O₂ at 1000 K and 1 bar (−1.10 eV for O), so the growth that needs the least of that gas is taken, whether or not it is the best.", "At a charge of 0 the defect can capture a hole from the valence-band top, which frees 2.15 eV. The atoms then move, by 1.8 amu^½ Å in mass-weighted distance, and give 0.54 eV to phonons, so the emission peaks at 1.60 eV. Of that relaxation, 0.21 eV is the correction for the cell's size, mostly for the ions' polarisation beyond it. The motion and its forces are only those within the cell. By the forces that set off that motion, the phonons' mean energy is 80 meV, and so the Huang–Rhys factor is 6.8. That makes the band 0.49 eV wide at half its height in the cold, and 0.51 eV at 300 K. The two states' parabolas cross 1.2 eV up, which is the classical barrier to capture without light. Any error in HSE06's gap passes into these energies. Stiff modes rule the phonons' mean energy, so the Huang–Rhys factor is a lower bound. The hole is taken from its band's edge, though by this method it first traps itself in this crystal, by perhaps 0.21 eV, which would lower the zero-phonon line by as much. In our tests in GaN, this method's emission peaks were 0.15 to 0.9 eV too low.", "Whether the perfect crystal traps an electron as deeply isn't known.", "These numbers aren't settled, and are only for information. Counted from the valence-band top, the runs put the level (0/−1) at 2.84 eV.", "The supercell's shape and volume were held, and the strain around this Cl reaches its images, so the formation energies may be too high or too low.", "The remaining notes are on the crystal's structure and ground state.", "The crystal's relaxation moved far from the starting structure."]}, "run_times": {"this_property": ["Our DFT code, r²SCAN single point, 6 runs: from 13 s (22 atoms, 36 k-points) to 66 s (88 atoms, 1 k-point) on 4 vCPUs (Intel Xeon), summing to 3.9 min.", "Our DFT code, HSE06 single point with band energies (22 atoms, 36 k-points, bands at 1 k-point): 2.8 min on 16 vCPUs (AMD EPYC).", "Our DFT code, r²SCAN single point with band energies (22 atoms, 72 k-points, bands at 4 k-points): 19 s on 4 vCPUs (AMD EPYC 9R45).", "Our DFT code, r²SCAN DFPT Γ-point phonons, permittivity and Born charges with their ground state (22 atoms, 60 k-points, further k-points of its own for the field's response): 10 s on one H100 GPU.", "pydefect, finite-size charge corrections, 15 runs: 2 to 4 s each on 4 vCPUs, summing to 37 s.", "Our DFT code, r²SCAN single point with band energies (22 atoms, 72 k-points, bands at 14 k-points): 66 s on 4 vCPUs (Intel Xeon).", "Its runs, timed or not, include those on the perfect crystal, and any on an element, but not those behind its hull of competing phases."]}}